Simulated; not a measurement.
{"material": "amorphous SiO₂/largely crystalline HfO₂ with an oxide layer of 75% Pa and 25% Ga", "family": "dipole layers between amorphous silica and largely crystalline hafnia", "design": {"dopant": "Pa", "codopant": "Ga", "share": 25}, "added_cations_1e14_per_cm2": {"Ga": 1.81, "Pa": 5.44}, "method": "Learned potentials made this structure. NEP89 quenched the two films, and PET-MAD relaxed them, and then, with every mass set to 25 u, melted the middle of the stack at 5000 K, held it at 3200 K for 4.5 ps, cooled it to 1400 K in 9 ps and then to 100 K, and relaxed it. r²SCAN at 500 eV (PAW, Γ point, dipole correction) then relaxed it for up to 12 steps, towards 0.12 eV/Å. Atoms tagged 0 stayed where the potentials put them, and those tagged 2 moved as one body. The undoped stacks' and crystalline oxides' values were calculated beforehand in the DFT code, with the same PAW files. A threshold shift is the vacuum step of a blank, which is the same stack with a layer of HfO₂, less this stack's.", "check_against_measurements": "This method missed its check: for six elements, differences between mean shifts were 0.32 V off, where 0.25 was allowed and predicting no change gives 0.44. That supports a large change's direction, and not its size. The other quantities are unchecked. No measured shift was compared for Ga. No measured shift was compared for Pa.", "limits": "There is no silicon channel, gate metal or fixed charge, and the layer was put at the interface by hand. The potentials have no explicit long-range electrostatics. PET-MAD's energies favour large dipoles more than r²SCAN's do, so it probably exaggerates differences between layers. The slab's free faces can set its gap. The melt's height is fixed by an assumed volume for each oxide, which the added thickness mostly repeats.", "note": "This is one small glass. Its step scatters from glass to glass by 0.6 to 1.2 V, depending on the layer, so only the mean of many is a prediction. A state's shares are as the DFT code divides it among the atoms, and another division would give other shares.", "zero_of_the_shifts": "The blank only adds HfO₂ to HfO₂, which should shift nothing, yet its vacuum step lies 0.26 ± 0.05 V from that of the stack with no layer, for an unknown cause. So the zero of these shifts is unsure by about that much, and those from the blank were mostly more negative than the measured ones. This layer's mean shift is negative from the blank and positive from the stack with no layer, so the calculation doesn't show which way it moves a threshold.", "threshold_shift_of_all_cells_V": {"mean": -0.136, "standard_error": 0.065, "cells": 128, "mean_from_the_stack_with_no_layer": 0.129}, "r2SCAN": {"vacuum_step_hafnia_less_silica_eV": -1.114, "slab_gap_eV": 2.643, "highest_filled_state_shares": {"O": 0.96, "Si": 0.0, "Hf": 0.04, "Pa": 0.0, "Ga": 0.0}, "lowest_empty_state_shares": {"O": 0.12, "Si": 0.0, "Hf": 0.01, "Pa": 0.87, "Ga": 0.0}, "threshold_shift_V": -0.716, "largest_force_left_eV_per_angstrom": 0.093, "dopants": {"Ga": {"effective_coordination_number": 4.45, "oxygen_bond_angstrom": 1.883, "share_of_its_oxygens_on_Si": 0.22, "share_of_its_oxygens_on_Hf": 0.67}, "Pa": {"effective_coordination_number": 5.12, "oxygen_bond_angstrom": 2.168, "share_of_its_oxygens_on_Si": 0.24, "share_of_its_oxygens_on_Hf": 0.56}}, "Si_O_Si_bridges": 42, "oxygens_on_one_Si": 12, "O_O_bonds": 0}, "structure_from_the_learned_potentials": {"cell_angstrom": [10.5, 10.5, 29.0], "elements": "O O Si O O Si O O O O Si Si O Si O O Si Si Si O Si O O O Si Si O O O O Si Si O O O O Si O O O O O Si O Si Si O Si O O O O Si O O O O O O O O Si O Si Si Si O O Si O O O O O Hf O O O O O O Hf Hf Hf Hf O Hf Hf O O O O O O O Hf O Hf O O O O O O Hf O Hf Hf O O Hf O Hf O O O O O Hf Hf Hf O O Hf O O O Hf O O O Hf Hf O O Hf O O O O Hf Hf O O O Pa Pa O O O Pa O Pa Ga O O O Pa O O Ga O O O O O O O Pa O", "tags": "10011100110111100111001010010100011010000001010000110001011001111111010121122121211112211111222221211221122211222122111111112222111221221211222211111111111111111111111111", "positions_angstrom": [[8.48, 2.645, 11.987], [4.109, 6.675, 7.144], [1.584, 4.051, 7.667], [8.784, 3.009, 9.255], [3.222, 5.698, 16.557], [1.598, 3.186, 10.263], [2.352, 7.379, 5.391], [8.678, 5.124, 7.284], [4.364, 1.536, 10.007], [7.906, 4.858, 10.581], [1.629, 8.667, 6.111], [5.566, 0.871, 13.024], [0.229, 8.55, 12.142], [1.57, 8.928, 9.258], [7.39, 8.157, 12.102], [1.655, 8.47, 7.738], [7.398, 9.168, 8.2], [8.015, 3.277, 16.271], [7.381, 9.582, 11.342], [2.829, 3.263, 11.318], [3.836, 0.393, 5.969], [2.869, 3.189, 7.199], [3.239, 4.632, 14.142], [0.127, 3.354, 7.503], [1.562, 7.609, 11.708], [7.943, 5.652, 5.92], [7.91, 9.407, 5.1], [0.208, 9.699, 9.77], [6.96, 10.434, 7.28], [1.62, 7.554, 10.096], [5.672, 6.67, 7.564], [6.789, 10.482, 5.659], [5.194, 10.15, 5.419], [1.886, 1.828, 9.341], [5.886, 6.256, 11.282], [5.534, 3.272, 6.325], [10.345, 9.946, 11.341], [0.074, 8.82, 5.623], [6.182, 8.06, 8.26], [6.534, 6.389, 6.232], [7.602, 4.289, 5.048], [2.514, 9.981, 5.717], [3.943, 3.288, 5.97], [2.819, 9.916, 9.522], [9.007, 8.393, 5.826], [6.37, 7.007, 12.672], [3.984, 0.674, 7.574], [2.973, 6.073, 6.138], [8.116, 2.613, 6.951], [3.692, 1.853, 5.215], [0.588, 0.732, 11.956], [1.76, 4.413, 9.228], [9.042, 3.619, 7.799], [3.614, 4.779, 5.316], [7.008, 1.477, 5.015], [1.451, 6.132, 12.31], [8.846, 6.849, 5.273], [0.126, 3.446, 10.966], [2.158, 7.436, 14.71], [8.65, 8.45, 7.424], [5.913, 5.393, 8.532], [3.24, 0.9, 9.042], [6.062, 10.4, 11.792], [8.934, 3.555, 10.755], [4.367, 2.76, 11.073], [6.307, 5.128, 10.181], [9.207, 0.663, 18.244], [5.378, 3.851, 10.476], [7.038, 2.917, 5.785], [7.544, 9.548, 9.732], [1.665, 5.462, 6.889], [4.956, 2.274, 12.486], [0.469, 5.996, 23.979], [9.699, 7.93, 18.521], [10.402, 2.432, 18.194], [8.109, 7.737, 21.97], [5.388, 0.742, 22.165], [2.794, 8.483, 12.202], [8.153, 2.485, 23.924], [4.069, 9.452, 20.32], [0.463, 2.496, 23.984], [3.61, 8.794, 13.95], [2.841, 7.75, 19.95], [2.41, 7.522, 16.818], [5.41, 6.276, 18.708], [0.462, 9.499, 23.985], [6.861, 4.237, 23.552], [8.156, 7.535, 19.749], [0.967, 1.984, 16.593], [3.812, 0.488, 17.999], [10.463, 4.36, 18.636], [6.301, 0.435, 18.882], [8.109, 4.234, 21.966], [8.153, 9.482, 23.93], [5.388, 4.242, 22.162], [1.611, 7.747, 23.556], [0.138, 0.744, 22.168], [2.861, 0.56, 19.886], [2.859, 7.753, 21.969], [1.126, 1.184, 19.158], [8.376, 5.943, 17.988], [8.109, 0.734, 21.972], [5.388, 7.745, 22.164], [4.018, 2.234, 20.127], [0.051, 9.692, 18.698], [0.136, 7.746, 22.169], [4.273, 2.492, 22.451], [6.859, 7.737, 23.555], [3.803, 9.028, 16.067], [6.844, 1.184, 13.896], [1.609, 0.747, 23.559], [8.158, 5.981, 23.925], [9.524, 2.491, 22.453], [1.023, 9.225, 16.954], [5.712, 2.49, 23.979], [2.904, 9.498, 23.929], [9.329, 10.391, 14.423], [6.804, 2.787, 19.86], [8.358, 4.388, 19.647], [7.816, 6.383, 15.751], [7.995, 0.953, 19.873], [4.32, 0.217, 13.875], [5.958, 6.211, 16.537], [5.265, 9.485, 17.641], [2.86, 4.245, 21.966], [2.91, 5.997, 23.92], [2.907, 2.5, 23.928], [9.526, 5.991, 22.453], [1.682, 9.974, 14.454], [8.799, 10.281, 11.704], [6.851, 5.815, 19.994], [9.522, 9.494, 22.456], [6.858, 0.737, 23.556], [4.134, 6.209, 20.276], [5.716, 5.99, 23.976], [4.276, 5.994, 22.447], [9.407, 6.009, 20.384], [0.138, 4.242, 22.168], [8.602, 8.193, 15.893], [1.523, 9.36, 20.0], [1.614, 4.244, 23.554], [4.272, 9.494, 22.454], [5.711, 9.49, 23.982], [2.859, 0.751, 21.972], [10.265, 3.993, 13.66], [10.408, 8.602, 14.917], [2.541, 1.074, 15.555], [6.498, 8.118, 18.677], [8.96, 9.565, 20.278], [1.614, 2.143, 14.056], [5.306, 2.358, 18.408], [9.333, 2.502, 20.248], [4.652, 4.579, 15.628], [10.369, 6.15, 18.09], [8.654, 4.607, 15.674], [8.335, 3.115, 17.864], [7.028, 6.124, 13.875], [10.041, 1.97, 13.377], [1.592, 6.9, 18.667], [6.394, 3.17, 16.169], [7.726, 0.431, 15.271], [4.958, 4.376, 18.14], [3.988, 7.814, 18.216], [5.137, 7.712, 13.447], [8.736, 2.016, 15.564], [6.483, 10.159, 16.304], [9.949, 6.731, 14.093], [0.578, 6.458, 16.368], [1.173, 5.392, 14.284], [3.819, 2.661, 16.323]]}, "structure_after_r2SCAN": {"cell_angstrom": [10.5, 10.5, 29.0], "elements": "O O Si O O Si O O O O Si Si O Si O O Si Si Si O Si O O O Si Si O O O O Si Si O O O O Si O O O O O Si O Si Si O Si O O O O Si O O O O O O O O Si O Si Si Si O O Si O O O O O Hf O O O O O O Hf Hf Hf Hf O Hf Hf O O O O O O O Hf O Hf O O O O O O Hf O Hf Hf O O Hf O Hf O O O O O Hf Hf Hf O O Hf O O O Hf O O O Hf Hf O O Hf O O O O Hf Hf O O O Pa Pa O O O Pa O Pa Ga O O O Pa O O Ga O O O O O O O Pa O", "tags": "10011100110111100111001010010100011010000001010000110001011001111111010121122121211112211111222221211221122211222122111111112222111221221211222211111111111111111111111111", "positions_angstrom": [[8.659, 2.703, 12.044], [4.109, 6.675, 7.144], [1.584, 4.051, 7.667], [8.842, 2.979, 9.261], [3.62, 5.776, 16.362], [1.715, 3.167, 10.255], [2.352, 7.379, 5.391], [8.678, 5.124, 7.284], [4.462, 1.488, 10.006], [8.002, 4.858, 10.54], [1.629, 8.667, 6.111], [5.813, 0.902, 13.036], [0.518, 8.594, 12.221], [1.672, 8.891, 9.264], [7.567, 8.085, 12.069], [1.655, 8.47, 7.738], [7.398, 9.168, 8.2], [8.428, 3.259, 16.281], [7.546, 9.528, 11.341], [2.961, 3.24, 11.298], [3.836, 0.393, 5.969], [2.869, 3.189, 7.199], [3.648, 4.641, 14.077], [0.127, 3.354, 7.503], [1.845, 7.656, 11.736], [7.943, 5.652, 5.92], [7.91, 9.407, 5.1], [0.314, 9.634, 9.808], [6.96, 10.434, 7.28], [1.806, 7.537, 10.129], [5.672, 6.67, 7.564], [6.789, 10.482, 5.659], [5.194, 10.15, 5.419], [1.97, 1.804, 9.351], [6.001, 6.196, 11.33], [5.534, 3.272, 6.325], [10.518, 9.935, 11.374], [0.074, 8.82, 5.623], [6.182, 8.06, 8.26], [6.534, 6.389, 6.232], [7.602, 4.289, 5.048], [2.514, 9.981, 5.717], [3.943, 3.288, 5.97], [2.913, 9.883, 9.527], [9.007, 8.393, 5.826], [6.578, 6.936, 12.69], [3.984, 0.674, 7.574], [2.973, 6.073, 6.138], [8.116, 2.613, 6.951], [3.692, 1.853, 5.215], [0.743, 0.758, 11.93], [1.814, 4.401, 9.225], [9.042, 3.619, 7.799], [3.614, 4.779, 5.316], [7.008, 1.477, 5.015], [1.771, 6.203, 12.407], [8.846, 6.849, 5.273], [0.236, 3.408, 10.953], [2.421, 7.519, 14.693], [8.65, 8.45, 7.424], [5.913, 5.393, 8.532], [3.314, 0.87, 9.059], [6.257, 10.359, 11.856], [9.033, 3.558, 10.745], [4.5, 2.724, 11.054], [6.387, 5.116, 10.163], [9.658, 0.702, 18.25], [5.493, 3.815, 10.44], [7.038, 2.917, 5.785], [7.615, 9.527, 9.73], [1.665, 5.462, 6.889], [5.15, 2.254, 12.446], [0.925, 6.012, 23.957], [10.151, 7.938, 18.548], [10.868, 2.473, 18.275], [8.565, 7.754, 21.948], [5.845, 0.758, 22.143], [3.096, 8.538, 12.175], [8.61, 2.502, 23.903], [4.543, 9.461, 20.262], [0.92, 2.512, 23.962], [3.893, 8.827, 13.942], [3.312, 7.753, 19.934], [2.8, 7.56, 16.816], [5.847, 6.266, 18.664], [0.918, 9.515, 23.964], [7.318, 4.253, 23.53], [8.579, 7.568, 19.736], [1.449, 2.07, 16.687], [4.23, 0.584, 17.967], [10.925, 4.399, 18.691], [6.725, 0.482, 18.81], [8.565, 4.251, 21.945], [8.61, 9.499, 23.909], [5.844, 4.258, 22.14], [2.067, 7.764, 23.534], [0.595, 0.76, 22.146], [3.306, 0.568, 19.886], [3.315, 7.769, 21.948], [1.557, 1.194, 19.231], [8.816, 5.961, 17.91], [8.565, 0.75, 21.95], [5.844, 7.761, 22.142], [4.486, 2.237, 20.114], [0.482, 9.714, 18.707], [0.593, 7.763, 22.148], [4.729, 2.509, 22.429], [7.316, 7.754, 23.533], [4.131, 9.078, 16.07], [7.084, 1.248, 13.908], [2.065, 0.763, 23.538], [8.614, 5.998, 23.903], [9.981, 2.508, 22.432], [1.376, 9.258, 16.917], [6.168, 2.506, 23.957], [3.361, 9.514, 23.908], [9.636, 10.393, 14.348], [7.231, 2.825, 19.752], [8.798, 4.405, 19.639], [8.274, 6.381, 15.737], [8.408, 0.972, 19.846], [4.588, 0.261, 13.927], [6.397, 6.195, 16.507], [5.673, 9.507, 17.658], [3.316, 4.261, 21.944], [3.366, 6.013, 23.898], [3.363, 2.516, 23.906], [9.983, 6.007, 22.431], [2.045, 10.04, 14.47], [8.964, 10.216, 11.707], [7.29, 5.816, 19.93], [9.979, 9.51, 22.435], [7.314, 0.753, 23.535], [4.604, 6.224, 20.254], [6.172, 6.007, 23.954], [4.733, 6.01, 22.426], [9.83, 6.038, 20.355], [0.595, 4.258, 22.146], [8.98, 8.239, 15.898], [1.996, 9.359, 19.954], [2.07, 4.261, 23.532], [4.728, 9.51, 22.433], [6.168, 9.506, 23.961], [3.316, 0.767, 21.951], [10.669, 4.082, 13.584], [10.746, 8.661, 14.9], [2.916, 1.092, 15.578], [6.923, 8.134, 18.652], [9.382, 9.591, 20.252], [1.782, 2.144, 14.129], [5.688, 2.416, 18.358], [9.752, 2.516, 20.245], [5.082, 4.638, 15.516], [10.806, 6.171, 18.127], [9.022, 4.566, 15.593], [8.863, 3.146, 17.838], [7.273, 6.059, 13.883], [10.317, 2.076, 13.339], [2.053, 6.9, 18.651], [6.803, 3.173, 16.288], [8.037, 0.417, 15.195], [5.234, 4.412, 18.046], [4.425, 7.802, 18.167], [5.378, 7.655, 13.503], [9.076, 1.988, 15.515], [6.844, 10.114, 16.258], [10.278, 6.741, 14.195], [0.98, 6.443, 16.385], [1.548, 5.427, 14.348], [4.257, 2.683, 16.127]]}, "run_times": ["melt and quench of 2 cells with the learned potential PET-MAD, 64 runs (170 atoms): 2,707 to 6,638 s each on 4 vCPUs (AMD EPYC, Intel Xeon).", "r²SCAN relaxation, 128 runs (170 atoms): 291 to 1,567 s each on 16 vCPUs (AMD EPYC, Intel Xeon).", "HSE06 single point, 4 runs (170 atoms): 476 to 1,054 s each on 16 vCPUs (AMD EPYC, Intel Xeon)."]}